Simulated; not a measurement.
{"formula": "KBr", "space_group": "Fm-3m", "property": "sound speeds, the Debye temperature, and rough estimates of the thermal conductivity", "method": {"name": "Christoffel's equation for sound, starting from the crystal as relaxed in r²SCAN", "program": "dft", "run_in": "r²SCAN", "by_quantity": ["Debye temperature, longitudinal speed of sound, transverse speed of sound: r²SCAN, from the elastic constants"], "in_general": "The elastic constants, from strained cells in the ground state's own method, give the speeds and the Debye temperature. Cahill's model gives the conductivity of a glass, and Slack's formula a rough one for the crystal, with no scattering calculated and the anharmonicity guessed from Poisson's ratio. In our test on 51 measured crystals, with r²SCAN's elastic constants, Slack's was typically off by a factor of 2.6, either way. The ground state's own program gives the stresses. Our own scripts fit the elastic constants to them, and apply the published formulas."}, "values": {"longitudinal_sound_speed_of_a_polycrystal_in_km/s": 3.17, "shear_sound_speed_of_a_polycrystal_in_km/s": 1.78, "Debye_mean_of_the_sound_speeds_in_km/s": 1.91, "highest_sound_speed_in_any_direction_in_km/s": 3.76, "lowest_sound_speed_in_any_direction_in_km/s": 1.39, "acoustic_impedance_of_a_polycrystal_in_MRayl": 8.7, "Debye_temperature_from_the_elastic_constants_in_K": 172, "least_lattice_thermal_conductivity_at_300_K_by_Cahill's_model_in_W/(m_K)": 0.33, "lattice_thermal_conductivity_at_300_K_by_Slack's_formula_in_W/(m_K)": 2.6}, "structure": {"cell": {"a": 6.609}, "sites": [["K", "4a", 0, 0, 0], ["Br", "4b", 0.5, 0.5, 0.5]], "relaxed_in": "r²SCAN", "starting_structure": "a measured one from the Crystallography Open Database"}, "notes_on_the_results": {"notes": ["Sound, from the elastic constants by the DFT code's r²SCAN: in a polycrystal 3.17 km/s lengthwise and 1.78 in shear, from a bulk modulus of 15.9 GPa, a shear modulus of 8.7 GPa and a density of 2.74 g/cm³. Its acoustic impedance is 8.7 MRayl.", "The three waves' speeds in km/s are 3.76, 1.39 and 1.39 along a. Over all directions they range from 1.39 to 3.76.", "Debye temperature: 172 K, from a mean speed of 1.91 km/s, which is over the single crystal's directions and weights the slowest waves most.", "Cahill's model gives 0.33 W/(m K) at 300 K for the conductivity that its lattice would have as a glass, which is roughly the least that it could have.", "Slack's formula gives 2.6 W/(m K) at 300 K, for 2 atoms in the primitive cell and a Grüneisen parameter of 1.60, which is only guessed from Poisson's ratio, 0.27. No scattering of phonons was calculated."]}, "run_times": {"this_calculation": ["r²SCAN relaxation in a fixed cell for the elastic constants, 2 runs (2 atoms, 6×6×6 k-mesh, 1 step): 2 to 3 s each on 4 vCPUs (Intel Xeon)."]}}